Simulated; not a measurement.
{"formula": "(NH4)2MgF4", "space_group": "P2_1/c", "property": "band gap under pressure", "method": {"name": "r²SCAN+rVV10, from cells of slightly less and more volume with the shape and atoms relaxed, at 0 K", "program": "dft", "known_error": "In our tests of r²SCAN on nine mostly stiff crystals without moments, the gap's dE/d ln V was on average 1.0 eV from the measured one and its dE/dP 7 meV per GPa, though a soft crystal's error per GPa can be many times that."}, "notes": ["Its molecules, chains or layers are only weakly bound to one another, so the modulus, and any slope per GPa, is rough.", "The remaining notes are on the crystal's structure and ground state.", "The gap in r²SCAN+rVV10 is typically 20 to 30% too narrow, by our tests."], "structure": {"cell": {"a": 7.24, "b": 5.687, "c": 5.641, "beta": 108.67}, "sites": [["N", "4e", 0.3133, 0.5033, 0.1311], ["H", "4e", 0.2102, 0.0921, 0.6809], ["H", "4e", 0.288, 0.6809, 0.1446], ["H", "4e", 0.2977, 0.0291, 0.4461], ["H", "4e", 0.453, 0.0331, 0.7434], ["Mg", "2a", 0, 0, 0], ["F", "4e", 0.0154, 0.2335, 0.7397], ["F", "4e", 0.289, 0.5188, 0.6307]], "relaxed_in": "r²SCAN+rVV10", "starting_structure": "a calculated one from the Materials Project"}, "values": {"gap_slope_with_pressure_meV_per_GPa": 121, "gap_slope_with_log_volume_eV": -6.11, "least_direct_gap_slope_with_log_volume_eV": -6.11, "hydrostatic_bulk_modulus_GPa": 50.6}, "ground_state": {"method": "r²SCAN+rVV10", "program": "dft", "energy_above_hull_meV_per_atom": 0, "band_gap_eV": 7.06, "magnetic_order": "none"}, "notes_on_the_results": {"notes": ["With 2% less and more volume (steps of 0.02 in ln V), and the shape and atoms relaxed, the pressure changes by +1.05 and −0.97 GPa, which is a bulk modulus of 50.6 GPa. Each 1% of volume changes a by 0.44%, b by 0.35% and c by 0.33%, and the angles too.", "The r²SCAN+rVV10 gap changes by +124 meV when squeezed and by −120 meV when stretched, so dE/d ln V is −6.11 eV and dE/dP is 120.7 meV per GPa.", "The gap stays direct, so the least direct gap has nearly the same slope.", "The remaining notes are on the crystal's structure and ground state.", "The crystal's relaxation began in space group P2_1/c with 60 atoms in the primitive cell, and ended within 0.03 Å of a smaller cell in that group."]}, "run_times": {"this_property": ["r²SCAN+rVV10 relaxation in a fixed cell, 9 runs (30 atoms, 180 k-points): from 7 s (3 steps) to 18 s (5 steps) on 16 vCPUs, summing to 2.1 min.", "r²SCAN+rVV10 single point with band energies, 3 runs (30 atoms, 48 k-points, bands at 68 k-points): 4 to 12 s each on 16 vCPUs, summing to 23 s.", "Together these used 40 vCPU-minutes."]}}